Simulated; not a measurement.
{"material": "amorphous Si₀.₉P₀.₁O₁.₇₆N₀.₂ on GaN", "family": "amorphous insulators on GaN and silicon carbide", "design": {"channel": "GaN", "host": "Si", "guest": "P", "share": 0.1, "nitrogen": 0.1}, "what": "one periodic stack of amorphous Si₀.₉P₀.₁O₁.₇₆N₀.₂ and GaN(0001), with two interfaces", "formula": "Ga120H18N128O81P4Si37", "method": "Quenched from the melt with the learned potential PET-MAD, and partly relaxed in r²SCAN with the channel's inner planes held. The barriers use this stack's line-up, HSE06 edges for the channel, and dielectric-dependent PBE0 edges for the vibrating glass. The channel is two mirrored halves, whose backs are capped with hydrogen and face each other across a gap.", "check_against_measurements": {"summary": "Barriers for holes were compared with 18 photoemission values from three groups, mostly of simple oxides on GaN. A change of insulator within one group's values was 0.63 eV off, against 1.03 eV for predicting no change, but among the metal oxides alone it was hardly better than predicting no change. Barriers for electrons failed the same check (1.6 eV off, no better than no change), and oxynitrides, the interface's own dipole and the other properties are unchecked.", "properties": {"barrier for holes": {"bar": "missed, with an error in a change of 0.63 eV, where 0.5 was allowed and predicting no change gives 1.03", "least_change_taken_as_resolved": "0.65 eV"}}, "failed": {"barrier for electrons": "an error in a change of 1.63 eV, against a bar of 0.50 and 1.60 for predicting no change"}}, "known_limit": "Against 12 measured cases on GaN and SiC, ten of this method's conduction edges were within about 0.8 eV, as often high as low. MgO's was about 3 eV too low, and that of an oxide of Al and Ti 1.5 eV too high. So a change in the barrier for electrons between insulators was no better than predicting none.", "caveats": ["By our own rule, a cell is partly crystallised if its cations' strongest Bragg peak is over half a perfect crystal's. Glassy ones have 0.15 to 0.4 of it, and some lie between.", "The hybrid's gaps of these glasses can miss those of real films by about 2 eV either way. Silica's is 9.9 eV against a measured 8.9 (Afanas'ev and Stesmans, 2000), and MgO's barriers on GaN are 2.3 eV for holes and 0.1 for electrons, against a measured 1.2 and 2.8 (Supardan and colleagues, 2019)."], "against_photoemission": "This very pair wasn't compared. In the check's SiO₂ on GaN, the barrier for holes is within 0.1 eV of the median of 2 series of measurements (whose values span 1.2 eV). Nitrogen moves the valence edge, and this design may miss by another amount.", "quench_ps": 13.8, "partly_crystallised": false, "strongest_bragg_peak_of_the_cations": 0.17, "barriers_ev": {"electrons": 4.244, "holes": 1.094}, "r2scan_gap_at_one_k_point_ev": 0.353, "largest_force_left_ev_angstrom": 0.292, "structure_from_learned_potential": {"lattice_angstrom": [[9.567, 5.524, 0.0], [-9.567, 5.524, 0.0], [0.0, 0.0, 46.78]], "sites_fractional": [["Ga", 0.0129, 0.5033, 0.601], ["Ga", 0.1683, 0.8353, 0.598], ["Ga", 0.9975, 0.0039, 0.5982], ["Ga", 0.1504, 0.3231, 0.6014], ["Ga", 0.334, 0.6649, 0.6007], ["Ga", 0.3356, 0.1692, 0.5987], ["Ga", 0.5076, 0.4978, 0.6035], ["Ga", 0.662, 0.8322, 0.5976], ["Ga", 0.498, 0.9961, 0.5977], ["Ga", 0.6711, 0.3305, 0.5944], ["Ga", 0.8353, 0.6715, 0.5965], ["Ga", 0.8361, 0.175, 0.6041], ["N", 0.1697, 0.6695, 0.5858], ["N", 0.3325, 0.0023, 0.5856], ["N", 0.1664, 0.1667, 0.5861], ["N", 0.3317, 0.4904, 0.5899], ["N", 0.4947, 0.8275, 0.5837], ["N", 0.505, 0.3345, 0.5852], ["N", 0.6654, 0.6642, 0.5859], ["N", 0.8302, 0.0035, 0.5872], ["N", 0.6659, 0.1624, 0.5847], ["N", 0.841, 0.5032, 0.5877], ["N", 0.9995, 0.8375, 0.585], ["N", 0.9955, 0.3347, 0.5853], ["Ga", 0.1676, 0.6667, 0.5442], ["Ga", 0.3337, 0.0006, 0.544], ["Ga", 0.1668, 0.1673, 0.5442], ["Ga", 0.3331, 0.4983, 0.546], ["Ga", 0.4985, 0.8321, 0.5433], ["Ga", 0.4997, 0.3339, 0.5437], ["Ga", 0.665, 0.6657, 0.5441], ["Ga", 0.8326, 0.0014, 0.5448], ["Ga", 0.6669, 0.1646, 0.5435], ["Ga", 0.8361, 0.5009, 0.544], ["Ga", 0.0006, 0.8348, 0.5434], ["Ga", 0.9989, 0.3329, 0.5444], ["N", 0.0, 0.5, 0.5306], ["N", 0.1667, 0.8333, 0.5306], ["N", 0.0, 0.0, 0.5306], ["N", 0.1667, 0.3333, 0.5306], ["N", 0.3333, 0.6667, 0.5306], ["N", 0.3333, 0.1667, 0.5306], ["N", 0.5, 0.5, 0.5306], ["N", 0.6667, 0.8333, 0.5306], ["N", 0.5, 0.0, 0.5306], ["N", 0.6667, 0.3333, 0.5306], ["N", 0.8333, 0.6667, 0.5306], ["N", 0.8333, 0.1667, 0.5306], ["Ga", 0.0, 0.5, 0.4887], ["Ga", 0.1667, 0.8333, 0.4887], ["Ga", 0.0, 0.0, 0.4887], ["Ga", 0.1667, 0.3333, 0.4887], ["Ga", 0.3333, 0.6667, 0.4887], ["Ga", 0.3333, 0.1667, 0.4887], ["Ga", 0.5, 0.5, 0.4887], ["Ga", 0.6667, 0.8333, 0.4887], ["Ga", 0.5, 0.0, 0.4887], ["Ga", 0.6667, 0.3333, 0.4887], ["Ga", 0.8333, 0.6667, 0.4887], ["Ga", 0.8333, 0.1667, 0.4887], ["N", 0.1667, 0.6667, 0.4751], ["N", 0.3333, 1.0, 0.4751], ["N", 0.1667, 0.1667, 0.4751], ["N", 0.3333, 0.5, 0.4751], ["N", 0.5, 0.8333, 0.4751], ["N", 0.5, 0.3333, 0.4751], ["N", 0.6667, 0.6667, 0.4751], ["N", 0.8333, 1.0, 0.4751], ["N", 0.6667, 0.1667, 0.4751], ["N", 0.8333, 0.5, 0.4751], ["N", 0.0, 0.8333, 0.4751], ["N", 1.0, 0.3333, 0.4751], ["Ga", 0.1667, 0.6667, 0.4332], ["Ga", 0.3333, 1.0, 0.4332], ["Ga", 0.1667, 0.1667, 0.4332], ["Ga", 0.3333, 0.5, 0.4332], ["Ga", 0.5, 0.8333, 0.4332], ["Ga", 0.5, 0.3333, 0.4332], ["Ga", 0.6667, 0.6667, 0.4332], ["Ga", 0.8333, 1.0, 0.4332], ["Ga", 0.6667, 0.1667, 0.4332], ["Ga", 0.8333, 0.5, 0.4332], ["Ga", 0.0, 0.8333, 0.4332], ["Ga", 1.0, 0.3333, 0.4332], ["N", 0.0, 0.5, 0.4195], ["N", 0.1667, 0.8333, 0.4195], ["N", 0.0, 0.0, 0.4195], ["N", 0.1667, 0.3333, 0.4195], ["N", 0.3333, 0.6667, 0.4195], ["N", 0.3333, 0.1667, 0.4195], ["N", 0.5, 0.5, 0.4195], ["N", 0.6667, 0.8333, 0.4195], ["N", 0.5, 0.0, 0.4195], ["N", 0.6667, 0.3333, 0.4195], ["N", 0.8333, 0.6667, 0.4195], ["N", 0.8333, 0.1667, 0.4195], ["Ga", 0.0, 0.5, 0.3777], ["Ga", 0.1667, 0.8333, 0.3777], ["Ga", 0.0, 0.0, 0.3777], ["Ga", 0.1667, 0.3333, 0.3777], ["Ga", 0.3333, 0.6667, 0.3777], ["Ga", 0.3333, 0.1667, 0.3777], ["Ga", 0.5, 0.5, 0.3777], ["Ga", 0.6667, 0.8333, 0.3777], ["Ga", 0.5, 0.0, 0.3777], ["Ga", 0.6667, 0.3333, 0.3777], ["Ga", 0.8333, 0.6667, 0.3777], ["Ga", 0.8333, 0.1667, 0.3777], ["N", 0.1667, 0.6667, 0.364], ["N", 0.3333, 1.0, 0.364], ["N", 0.1667, 0.1667, 0.364], ["N", 0.3333, 0.5, 0.364], ["N", 0.5, 0.8333, 0.364], ["N", 0.5, 0.3333, 0.364], ["N", 0.6667, 0.6667, 0.364], ["N", 0.8333, 1.0, 0.364], ["N", 0.6667, 0.1667, 0.364], ["N", 0.8333, 0.5, 0.364], ["N", 0.0, 0.8333, 0.364], ["N", 1.0, 0.3333, 0.364], ["H", 0.3333, 1.0, 0.3422], ["H", 0.1667, 0.1667, 0.3422], ["H", 0.3333, 0.5, 0.3422], ["H", 0.5, 0.8333, 0.3422], ["H", 0.6667, 0.6667, 0.3422], ["H", 0.6667, 0.1667, 0.3422], ["H", 0.8333, 0.5, 0.3422], ["H", 0.0, 0.8333, 0.3422], ["H", 1.0, 0.3333, 0.3422], ["Ga", 0.9964, 0.5002, 0.0054], ["Ga", 0.1671, 0.8313, 0.0028], ["Ga", 0.006, 0.9992, 0.9988], ["Ga", 0.1713, 0.3356, 0.0002], ["Ga", 0.3379, 0.6667, 0.0019], ["Ga", 0.3351, 0.168, 0.0005], ["Ga", 0.5044, 0.4946, 0.9975], ["Ga", 0.6801, 0.835, 0.9983], ["Ga", 0.5038, 0.0001, 0.9995], ["Ga", 0.6807, 0.3358, 0.9989], ["Ga", 0.8435, 0.6703, 0.0021], ["Ga", 0.8462, 0.1679, 0.9965], ["N", 0.1673, 0.6652, 0.0149], ["N", 0.3378, 0.9992, 0.0131], ["N", 0.1684, 0.1685, 0.014], ["N", 0.3404, 0.5009, 0.0131], ["N", 0.51, 0.8364, 0.0123], ["N", 0.5097, 0.3314, 0.013], ["N", 0.6696, 0.6629, 0.0124], ["N", 0.8411, 0.0016, 0.0135], ["N", 0.6733, 0.1632, 0.0112], ["N", 0.8336, 0.5005, 0.0164], ["N", 0.0071, 0.8389, 0.0165], ["N", 0.0042, 0.337, 0.0139], ["Ga", 0.1669, 0.6669, 0.0567], ["Ga", 0.3344, 0.0007, 0.0556], ["Ga", 0.1658, 0.166, 0.0553], ["Ga", 0.3345, 0.4993, 0.0551], ["Ga", 0.503, 0.8347, 0.055], ["Ga", 0.502, 0.3338, 0.0548], ["Ga", 0.6664, 0.666, 0.0547], ["Ga", 0.8349, 0.0004, 0.0547], ["Ga", 0.6684, 0.1666, 0.0544], ["Ga", 0.8323, 0.4999, 0.0571], ["Ga", 0.0007, 0.835, 0.0567], ["Ga", 0.0002, 0.3322, 0.0558], ["N", 0.0, 0.5, 0.0692], ["N", 0.1667, 0.8333, 0.0692], ["N", 0.0, 0.0, 0.0692], ["N", 0.1667, 0.3333, 0.0692], ["N", 0.3333, 0.6667, 0.0692], ["N", 0.3333, 0.1667, 0.0692], ["N", 0.5, 0.5, 0.0692], ["N", 0.6667, 0.8333, 0.0692], ["N", 0.5, 0.0, 0.0692], ["N", 0.6667, 0.3333, 0.0692], ["N", 0.8333, 0.6667, 0.0692], ["N", 0.8333, 0.1667, 0.0692], ["Ga", 0.0, 0.5, 0.111], ["Ga", 0.1667, 0.8333, 0.111], ["Ga", 0.0, 0.0, 0.111], ["Ga", 0.1667, 0.3333, 0.111], ["Ga", 0.3333, 0.6667, 0.111], ["Ga", 0.3333, 0.1667, 0.111], ["Ga", 0.5, 0.5, 0.111], ["Ga", 0.6667, 0.8333, 0.111], ["Ga", 0.5, 0.0, 0.111], ["Ga", 0.6667, 0.3333, 0.111], ["Ga", 0.8333, 0.6667, 0.111], ["Ga", 0.8333, 0.1667, 0.111], ["N", 0.1667, 0.6667, 0.1247], ["N", 0.3333, 1.0, 0.1247], ["N", 0.1667, 0.1667, 0.1247], ["N", 0.3333, 0.5, 0.1247], ["N", 0.5, 0.8333, 0.1247], ["N", 0.5, 0.3333, 0.1247], ["N", 0.6667, 0.6667, 0.1247], ["N", 0.8333, 1.0, 0.1247], ["N", 0.6667, 0.1667, 0.1247], ["N", 0.8333, 0.5, 0.1247], ["N", 0.0, 0.8333, 0.1247], ["N", 1.0, 0.3333, 0.1247], ["Ga", 0.1667, 0.6667, 0.1666], ["Ga", 0.3333, 1.0, 0.1666], ["Ga", 0.1667, 0.1667, 0.1666], ["Ga", 0.3333, 0.5, 0.1666], ["Ga", 0.5, 0.8333, 0.1666], ["Ga", 0.5, 0.3333, 0.1666], ["Ga", 0.6667, 0.6667, 0.1666], ["Ga", 0.8333, 1.0, 0.1666], ["Ga", 0.6667, 0.1667, 0.1666], ["Ga", 0.8333, 0.5, 0.1666], ["Ga", 0.0, 0.8333, 0.1666], ["Ga", 1.0, 0.3333, 0.1666], ["N", 0.0, 0.5, 0.1802], ["N", 0.1667, 0.8333, 0.1802], ["N", 0.0, 0.0, 0.1802], ["N", 0.1667, 0.3333, 0.1802], ["N", 0.3333, 0.6667, 0.1802], ["N", 0.3333, 0.1667, 0.1802], ["N", 0.5, 0.5, 0.1802], ["N", 0.6667, 0.8333, 0.1802], ["N", 0.5, 0.0, 0.1802], ["N", 0.6667, 0.3333, 0.1802], ["N", 0.8333, 0.6667, 0.1802], ["N", 0.8333, 0.1667, 0.1802], ["Ga", 0.0, 0.5, 0.2221], ["Ga", 0.1667, 0.8333, 0.2221], ["Ga", 0.0, 0.0, 0.2221], ["Ga", 0.1667, 0.3333, 0.2221], ["Ga", 0.3333, 0.6667, 0.2221], ["Ga", 0.3333, 0.1667, 0.2221], ["Ga", 0.5, 0.5, 0.2221], ["Ga", 0.6667, 0.8333, 0.2221], ["Ga", 0.5, 0.0, 0.2221], ["Ga", 0.6667, 0.3333, 0.2221], ["Ga", 0.8333, 0.6667, 0.2221], ["Ga", 0.8333, 0.1667, 0.2221], ["N", 0.1667, 0.6667, 0.2358], ["N", 0.3333, 1.0, 0.2358], ["N", 0.1667, 0.1667, 0.2358], ["N", 0.3333, 0.5, 0.2358], ["N", 0.5, 0.8333, 0.2358], ["N", 0.5, 0.3333, 0.2358], ["N", 0.6667, 0.6667, 0.2358], ["N", 0.8333, 1.0, 0.2358], ["N", 0.6667, 0.1667, 0.2358], ["N", 0.8333, 0.5, 0.2358], ["N", 0.0, 0.8333, 0.2358], ["N", 1.0, 0.3333, 0.2358], ["H", 0.3333, 1.0, 0.2576], ["H", 0.1667, 0.1667, 0.2576], ["H", 0.3333, 0.5, 0.2576], ["H", 0.5, 0.8333, 0.2576], ["H", 0.6667, 0.6667, 0.2576], ["H", 0.6667, 0.1667, 0.2576], ["H", 0.8333, 0.5, 0.2576], ["H", 0.0, 0.8333, 0.2576], ["H", 1.0, 0.3333, 0.2576], ["O", 0.3625, 0.9262, 0.819], ["Si", 0.5017, 0.8373, 0.6486], ["Si", 0.9811, 0.101, 0.6591], ["O", 0.577, 0.2572, 0.6655], ["Si", 0.0078, 0.8338, 0.6517], ["Si", 0.7286, 0.389, 0.9339], ["O", 0.9547, 0.2806, 0.7296], ["N", 0.6615, 0.8736, 0.8202], ["O", 0.4947, 0.4057, 0.769], ["P", 0.0337, 0.2379, 0.9431], ["Si", 0.798, 0.0145, 0.8324], ["O", 0.9012, 0.756, 0.7318], ["O", 0.9931, 0.7808, 0.9178], ["O", 0.6305, 0.8223, 0.6355], ["O", 0.4624, 0.2843, 0.819], ["O", 0.0968, 0.4196, 0.8187], ["O", 0.1112, 0.1722, 0.6805], ["O", 0.8094, 0.4695, 0.6489], ["O", 0.5338, 0.7634, 0.9298], ["Si", 0.8316, 0.6701, 0.9082], ["Si", 0.0327, 0.8222, 0.9508], ["O", 0.628, 0.6069, 0.7376], ["Si", 0.0297, 0.5174, 0.8261], ["Si", 0.7306, 0.5574, 0.6559], ["O", 0.4388, 0.1652, 0.8674], ["O", 0.4376, 0.02, 0.727], ["N", 0.3482, 0.6817, 0.6419], ["O", 0.9543, 0.4641, 0.8566], ["Si", 0.5232, 0.3135, 0.8518], ["O", 0.6532, 0.306, 0.7844], ["Si", 0.7983, 0.4481, 0.7775], ["O", 0.1363, 0.1877, 0.8201], ["O", 0.9199, 0.9812, 0.8442], ["N", 0.0594, 0.2241, 0.9113], ["Si", 0.3981, 0.8726, 0.7895], ["O", 0.4003, 0.7307, 0.7951], ["Si", 0.1116, 0.3659, 0.7424], ["O", 0.1906, 0.8393, 0.9585], ["O", 0.1666, 0.342, 0.9604], ["O", 0.7479, 0.7528, 0.9076], ["Si", 0.2451, 0.3232, 0.6885], ["O", 0.3906, 0.3218, 0.6865], ["O", 0.3593, 0.7463, 0.7241], ["O", 0.5084, 0.4415, 0.8646], ["P", 0.2116, 0.6476, 0.7183], ["O", 0.7573, 0.9836, 0.9118], ["O", 0.2405, 0.8915, 0.8676], ["Si", 0.7003, 0.9288, 0.6954], ["O", 0.3162, 0.7716, 0.9136], ["O", 0.6861, 0.1969, 0.7382], ["N", 0.1651, 0.5792, 0.6876], ["O", 0.1733, 0.9675, 0.7319], ["O", 0.2223, 0.3575, 0.7208], ["O", 0.0022, 0.1945, 0.6308], ["O", 0.46, 0.9794, 0.9537], ["Si", 0.8303, 0.3152, 0.7257], ["Si", 0.5805, 0.0325, 0.7407], ["O", 0.0374, 0.9613, 0.9618], ["Si", 0.1987, 0.247, 0.8927], ["O", 0.1293, 0.6875, 0.8273], ["O", 0.6864, 0.3591, 0.8532], ["O", 0.3161, 0.695, 0.965], ["O", 0.4836, 0.9619, 0.6354], ["P", 0.6119, 0.5597, 0.7691], ["Si", 0.4201, 0.3081, 0.9427], ["O", 0.0278, 0.8404, 0.6853], ["O", 0.244, 0.3616, 0.8666], ["O", 0.7732, 0.2286, 0.6366], ["Si", 0.5267, 0.7255, 0.8128], ["O", 0.6748, 0.972, 0.7267], ["N", 0.1714, 0.0962, 0.8742], ["O", 0.2735, 0.8633, 0.7689], ["O", 0.8466, 0.7079, 0.64], ["Si", 0.2087, 0.8554, 0.8341], ["O", 0.5516, 0.8805, 0.6811], ["Si", 0.755, 0.6896, 0.7147], ["O", 0.0987, 0.4872, 0.6355], ["Si", 0.0866, 0.0497, 0.8411], ["Si", 0.7031, 0.8388, 0.9293], ["O", 0.3431, 0.206, 0.6367], ["Si", 0.3974, 0.4988, 0.8631], ["Si", 0.4675, 0.3111, 0.6574], ["O", 0.1093, 0.3001, 0.7731], ["O", 0.8083, 0.3765, 0.9052], ["Si", 0.8212, 0.4474, 0.8738], ["O", 0.1253, 0.8183, 0.6361], ["O", 0.7838, 0.3694, 0.9648], ["O", 0.7342, 0.804, 0.6986], ["O", 0.3334, 0.0317, 0.9137], ["N", 0.5526, 0.2688, 0.9341], ["O", 0.9165, 0.4883, 0.8006], ["O", 0.5317, 0.8608, 0.8785], ["Si", 0.3148, 0.9986, 0.749], ["O", 0.4866, 0.4565, 0.9592], ["O", 0.7445, 0.8396, 0.962], ["Si", 0.7433, 0.309, 0.6612], ["O", 0.8397, 0.6025, 0.8781], ["O", 0.1079, 0.7078, 0.7231], ["O", 0.7508, 0.5703, 0.7787], ["O", 0.7566, 0.0847, 0.8596], ["O", 0.3377, 0.2995, 0.9131], ["O", 0.8535, 0.449, 0.7452], ["Si", 0.4925, 0.2716, 0.7862], ["Si", 0.4399, 0.7426, 0.9019], ["N", 0.8936, 0.1672, 0.9587], ["O", 0.3946, 0.5925, 0.8892], ["O", 0.6006, 0.0927, 0.9045], ["O", 0.2554, 0.433, 0.6633], ["N", 0.5685, 0.4758, 0.6412], ["O", 0.7474, 0.543, 0.9305], ["O", 0.543, 0.9857, 0.7738], ["O", 0.1526, 0.5297, 0.7426], ["O", 0.4386, 0.5933, 0.8345], ["O", 0.577, 0.6482, 0.7871], ["O", 0.8156, 0.3257, 0.6918], ["P", 0.2171, 0.5556, 0.6586], ["O", 0.9939, 0.9713, 0.6416], ["Si", 0.4919, 0.0989, 0.9262], ["Si", 0.0574, 0.819, 0.7185], ["Si", 0.2916, 0.045, 0.881], ["O", 0.3188, 0.1768, 0.9625], ["O", 0.836, 0.0442, 0.6764], ["O", 0.7389, 0.5797, 0.6901], ["Si", 0.3196, 0.8159, 0.9466], ["Si", 0.055, 0.2633, 0.8064], ["O", 0.1246, 0.938, 0.8253], ["Si", 0.6676, 0.0102, 0.8878], ["O", 0.3756, 0.1381, 0.7693], ["O", 0.939, 0.6824, 0.9694], ["O", 0.8885, 0.1515, 0.8102]]}, "structure_after_r2scan": {"lattice_angstrom": [[9.567, 5.524, 0.0], [-9.567, 5.524, 0.0], [0.0, 0.0, 46.78]], "sites_fractional": [["Ga", 0.0087, 0.5041, 0.6008], ["Ga", 0.1662, 0.8338, 0.5993], ["Ga", 0.9956, 0.9991, 0.5975], ["Ga", 0.1564, 0.3263, 0.5983], ["Ga", 0.3318, 0.664, 0.6], ["Ga", 0.3379, 0.1692, 0.6001], ["Ga", 0.5072, 0.4964, 0.6028], ["Ga", 0.6602, 0.8262, 0.597], ["Ga", 0.5019, 0.993, 0.6003], ["Ga", 0.6739, 0.3264, 0.6005], ["Ga", 0.8332, 0.6686, 0.5968], ["Ga", 0.8387, 0.1706, 0.6004], ["N", 0.1684, 0.6697, 0.5856], ["N", 0.3353, 0.0005, 0.5874], ["N", 0.1655, 0.1645, 0.5866], ["N", 0.333, 0.492, 0.5886], ["N", 0.4942, 0.8265, 0.5839], ["N", 0.5079, 0.3314, 0.5863], ["N", 0.6649, 0.6605, 0.5849], ["N", 0.8291, 0.9971, 0.5859], ["N", 0.668, 0.1591, 0.5856], ["N", 0.8387, 0.5018, 0.5879], ["N", 0.9991, 0.8349, 0.5848], ["N", 0.9997, 0.3377, 0.5846], ["Ga", 0.1671, 0.667, 0.5443], ["Ga", 0.3344, 0.0002, 0.545], ["Ga", 0.1672, 0.1668, 0.5441], ["Ga", 0.3343, 0.4995, 0.5453], ["Ga", 0.4986, 0.8328, 0.5435], ["Ga", 0.5017, 0.3337, 0.5449], ["Ga", 0.6655, 0.6652, 0.5438], ["Ga", 0.8322, 0.9999, 0.5441], ["Ga", 0.6665, 0.165, 0.5444], ["Ga", 0.8341, 0.4995, 0.5448], ["Ga", 0.0002, 0.8336, 0.5434], ["Ga", 0.9996, 0.334, 0.5436], ["N", 0.0, 0.5, 0.5306], ["N", 0.1667, 0.8333, 0.5306], ["N", 0.0, 0.0, 0.5306], ["N", 0.1667, 0.3333, 0.5306], ["N", 0.3333, 0.6667, 0.5306], ["N", 0.3333, 0.1667, 0.5306], ["N", 0.5, 0.5, 0.5306], ["N", 0.6667, 0.8333, 0.5306], ["N", 0.5, 0.0, 0.5306], ["N", 0.6667, 0.3333, 0.5306], ["N", 0.8333, 0.6667, 0.5306], ["N", 0.8333, 0.1667, 0.5306], ["Ga", 0.0, 0.5, 0.4887], ["Ga", 0.1667, 0.8333, 0.4887], ["Ga", 0.0, 0.0, 0.4887], ["Ga", 0.1667, 0.3333, 0.4887], ["Ga", 0.3333, 0.6667, 0.4887], ["Ga", 0.3333, 0.1667, 0.4887], ["Ga", 0.5, 0.5, 0.4887], ["Ga", 0.6667, 0.8333, 0.4887], ["Ga", 0.5, 0.0, 0.4887], ["Ga", 0.6667, 0.3333, 0.4887], ["Ga", 0.8333, 0.6667, 0.4887], ["Ga", 0.8333, 0.1667, 0.4887], ["N", 0.1667, 0.6667, 0.4751], ["N", 0.3333, 1.0, 0.4751], ["N", 0.1667, 0.1667, 0.4751], ["N", 0.3333, 0.5, 0.4751], ["N", 0.5, 0.8333, 0.4751], ["N", 0.5, 0.3333, 0.4751], ["N", 0.6667, 0.6667, 0.4751], ["N", 0.8333, 1.0, 0.4751], ["N", 0.6667, 0.1667, 0.4751], ["N", 0.8333, 0.5, 0.4751], ["N", 0.0, 0.8333, 0.4751], ["N", 1.0, 0.3333, 0.4751], ["Ga", 0.1667, 0.6667, 0.4332], ["Ga", 0.3333, 1.0, 0.4332], ["Ga", 0.1667, 0.1667, 0.4332], ["Ga", 0.3333, 0.5, 0.4332], ["Ga", 0.5, 0.8333, 0.4332], ["Ga", 0.5, 0.3333, 0.4332], ["Ga", 0.6667, 0.6667, 0.4332], ["Ga", 0.8333, 1.0, 0.4332], ["Ga", 0.6667, 0.1667, 0.4332], ["Ga", 0.8333, 0.5, 0.4332], ["Ga", 0.0, 0.8333, 0.4332], ["Ga", 1.0, 0.3333, 0.4332], ["N", 0.0, 0.5, 0.4195], ["N", 0.1667, 0.8333, 0.4195], ["N", 0.0, 0.0, 0.4195], ["N", 0.1667, 0.3333, 0.4195], ["N", 0.3333, 0.6667, 0.4195], ["N", 0.3333, 0.1667, 0.4195], ["N", 0.5, 0.5, 0.4195], ["N", 0.6667, 0.8333, 0.4195], ["N", 0.5, 0.0, 0.4195], ["N", 0.6667, 0.3333, 0.4195], ["N", 0.8333, 0.6667, 0.4195], ["N", 0.8333, 0.1667, 0.4195], ["Ga", 0.0, 0.5, 0.3777], ["Ga", 0.1667, 0.8333, 0.3777], ["Ga", 0.0, 0.0, 0.3777], ["Ga", 0.1667, 0.3333, 0.3777], ["Ga", 0.3333, 0.6667, 0.3777], ["Ga", 0.3333, 0.1667, 0.3777], ["Ga", 0.5, 0.5, 0.3777], ["Ga", 0.6667, 0.8333, 0.3777], ["Ga", 0.5, 0.0, 0.3777], ["Ga", 0.6667, 0.3333, 0.3777], ["Ga", 0.8333, 0.6667, 0.3777], ["Ga", 0.8333, 0.1667, 0.3777], ["N", 0.1667, 0.6667, 0.364], ["N", 0.3333, 1.0, 0.364], ["N", 0.1667, 0.1667, 0.364], ["N", 0.3333, 0.5, 0.364], ["N", 0.5, 0.8333, 0.364], ["N", 0.5, 0.3333, 0.364], ["N", 0.6667, 0.6667, 0.364], ["N", 0.8333, 1.0, 0.364], ["N", 0.6667, 0.1667, 0.364], ["N", 0.8333, 0.5, 0.364], ["N", 0.0, 0.8333, 0.364], ["N", 1.0, 0.3333, 0.364], ["H", 0.3333, 1.0, 0.3422], ["H", 0.1667, 0.1667, 0.3422], ["H", 0.3333, 0.5, 0.3422], ["H", 0.5, 0.8333, 0.3422], ["H", 0.6667, 0.6667, 0.3422], ["H", 0.6667, 0.1667, 0.3422], ["H", 0.8333, 0.5, 0.3422], ["H", 0.0, 0.8333, 0.3422], ["H", 1.0, 0.3333, 0.3422], ["Ga", 0.9945, 0.5019, 0.0054], ["Ga", 0.1629, 0.8333, 0.0024], ["Ga", 0.0019, 0.0014, 0.9997], ["Ga", 0.1661, 0.3363, 0.0001], ["Ga", 0.3337, 0.6702, 0.0013], ["Ga", 0.3309, 0.1705, 0.0002], ["Ga", 0.4989, 0.4975, 0.9976], ["Ga", 0.6757, 0.8378, 0.9982], ["Ga", 0.4998, 0.0029, 0.9994], ["Ga", 0.6761, 0.3391, 0.9984], ["Ga", 0.8386, 0.6708, 0.0023], ["Ga", 0.8404, 0.1693, 0.9973], ["N", 0.1636, 0.6677, 0.015], ["N", 0.3339, 0.0015, 0.013], ["N", 0.1649, 0.1705, 0.0144], ["N", 0.3348, 0.5034, 0.013], ["N", 0.5063, 0.8389, 0.0123], ["N", 0.5058, 0.334, 0.0128], ["N", 0.6658, 0.6654, 0.0123], ["N", 0.8369, 0.0032, 0.0138], ["N", 0.6689, 0.1668, 0.0113], ["N", 0.8312, 0.5017, 0.0162], ["N", 0.0036, 0.8396, 0.0165], ["N", 0.0006, 0.3383, 0.0144], ["Ga", 0.1664, 0.6671, 0.0566], ["Ga", 0.3339, 0.001, 0.0553], ["Ga", 0.1655, 0.1664, 0.0554], ["Ga", 0.3337, 0.4997, 0.0549], ["Ga", 0.5024, 0.8351, 0.0548], ["Ga", 0.5015, 0.334, 0.0546], ["Ga", 0.6658, 0.6662, 0.0546], ["Ga", 0.8343, 0.0005, 0.0549], ["Ga", 0.6676, 0.167, 0.0543], ["Ga", 0.832, 0.4999, 0.0569], ["Ga", 0.0004, 0.8348, 0.0567], ["Ga", 0.9999, 0.3325, 0.0558], ["N", 0.0, 0.5, 0.0692], ["N", 0.1667, 0.8333, 0.0692], ["N", 0.0, 0.0, 0.0692], ["N", 0.1667, 0.3333, 0.0692], ["N", 0.3333, 0.6667, 0.0692], ["N", 0.3333, 0.1667, 0.0692], ["N", 0.5, 0.5, 0.0692], ["N", 0.6667, 0.8333, 0.0692], ["N", 0.5, 0.0, 0.0692], ["N", 0.6667, 0.3333, 0.0692], ["N", 0.8333, 0.6667, 0.0692], ["N", 0.8333, 0.1667, 0.0692], ["Ga", 0.0, 0.5, 0.111], ["Ga", 0.1667, 0.8333, 0.111], ["Ga", 0.0, 0.0, 0.111], ["Ga", 0.1667, 0.3333, 0.111], ["Ga", 0.3333, 0.6667, 0.111], ["Ga", 0.3333, 0.1667, 0.111], ["Ga", 0.5, 0.5, 0.111], ["Ga", 0.6667, 0.8333, 0.111], ["Ga", 0.5, 0.0, 0.111], ["Ga", 0.6667, 0.3333, 0.111], ["Ga", 0.8333, 0.6667, 0.111], ["Ga", 0.8333, 0.1667, 0.111], ["N", 0.1667, 0.6667, 0.1247], ["N", 0.3333, 1.0, 0.1247], ["N", 0.1667, 0.1667, 0.1247], ["N", 0.3333, 0.5, 0.1247], ["N", 0.5, 0.8333, 0.1247], ["N", 0.5, 0.3333, 0.1247], ["N", 0.6667, 0.6667, 0.1247], ["N", 0.8333, 1.0, 0.1247], ["N", 0.6667, 0.1667, 0.1247], ["N", 0.8333, 0.5, 0.1247], ["N", 0.0, 0.8333, 0.1247], ["N", 1.0, 0.3333, 0.1247], ["Ga", 0.1667, 0.6667, 0.1666], ["Ga", 0.3333, 1.0, 0.1666], ["Ga", 0.1667, 0.1667, 0.1666], ["Ga", 0.3333, 0.5, 0.1666], ["Ga", 0.5, 0.8333, 0.1666], ["Ga", 0.5, 0.3333, 0.1666], ["Ga", 0.6667, 0.6667, 0.1666], ["Ga", 0.8333, 1.0, 0.1666], ["Ga", 0.6667, 0.1667, 0.1666], ["Ga", 0.8333, 0.5, 0.1666], ["Ga", 0.0, 0.8333, 0.1666], ["Ga", 1.0, 0.3333, 0.1666], ["N", 0.0, 0.5, 0.1802], ["N", 0.1667, 0.8333, 0.1802], ["N", 0.0, 0.0, 0.1802], ["N", 0.1667, 0.3333, 0.1802], ["N", 0.3333, 0.6667, 0.1802], ["N", 0.3333, 0.1667, 0.1802], ["N", 0.5, 0.5, 0.1802], ["N", 0.6667, 0.8333, 0.1802], ["N", 0.5, 0.0, 0.1802], ["N", 0.6667, 0.3333, 0.1802], ["N", 0.8333, 0.6667, 0.1802], ["N", 0.8333, 0.1667, 0.1802], ["Ga", 0.0, 0.5, 0.2221], ["Ga", 0.1667, 0.8333, 0.2221], ["Ga", 0.0, 0.0, 0.2221], ["Ga", 0.1667, 0.3333, 0.2221], ["Ga", 0.3333, 0.6667, 0.2221], ["Ga", 0.3333, 0.1667, 0.2221], ["Ga", 0.5, 0.5, 0.2221], ["Ga", 0.6667, 0.8333, 0.2221], ["Ga", 0.5, 0.0, 0.2221], ["Ga", 0.6667, 0.3333, 0.2221], ["Ga", 0.8333, 0.6667, 0.2221], ["Ga", 0.8333, 0.1667, 0.2221], ["N", 0.1667, 0.6667, 0.2358], ["N", 0.3333, 1.0, 0.2358], ["N", 0.1667, 0.1667, 0.2358], ["N", 0.3333, 0.5, 0.2358], ["N", 0.5, 0.8333, 0.2358], ["N", 0.5, 0.3333, 0.2358], ["N", 0.6667, 0.6667, 0.2358], ["N", 0.8333, 1.0, 0.2358], ["N", 0.6667, 0.1667, 0.2358], ["N", 0.8333, 0.5, 0.2358], ["N", 0.0, 0.8333, 0.2358], ["N", 1.0, 0.3333, 0.2358], ["H", 0.3333, 1.0, 0.2576], ["H", 0.1667, 0.1667, 0.2576], ["H", 0.3333, 0.5, 0.2576], ["H", 0.5, 0.8333, 0.2576], ["H", 0.6667, 0.6667, 0.2576], ["H", 0.6667, 0.1667, 0.2576], ["H", 0.8333, 0.5, 0.2576], ["H", 0.0, 0.8333, 0.2576], ["H", 1.0, 0.3333, 0.2576], ["O", 0.3475, 0.942, 0.8178], ["Si", 0.4991, 0.8113, 0.6492], ["Si", 0.951, 0.0962, 0.6577], ["O", 0.5581, 0.2799, 0.674], ["Si", 0.9953, 0.8401, 0.6517], ["Si", 0.709, 0.4011, 0.9329], ["O", 0.9193, 0.2834, 0.7353], ["N", 0.6428, 0.8916, 0.8194], ["O", 0.4751, 0.4158, 0.7685], ["P", 0.0149, 0.2433, 0.9432], ["Si", 0.7806, 0.0295, 0.8319], ["O", 0.879, 0.7364, 0.732], ["O", 0.975, 0.7897, 0.9178], ["O", 0.6164, 0.7842, 0.634], ["O", 0.437, 0.2955, 0.819], ["O", 0.0806, 0.4354, 0.8188], ["O", 0.078, 0.169, 0.6797], ["O", 0.7959, 0.5112, 0.6652], ["O", 0.5192, 0.7798, 0.9299], ["Si", 0.813, 0.6828, 0.9077], ["Si", 0.0172, 0.8268, 0.9507], ["O", 0.6074, 0.6299, 0.7408], ["Si", 0.0129, 0.5331, 0.8257], ["Si", 0.7068, 0.5874, 0.6587], ["O", 0.4219, 0.1813, 0.8678], ["O", 0.3934, 0.0326, 0.7253], ["N", 0.3342, 0.6759, 0.6407], ["O", 0.9359, 0.4803, 0.8561], ["Si", 0.5018, 0.3282, 0.8513], ["O", 0.6321, 0.3182, 0.786], ["Si", 0.7767, 0.4599, 0.7781], ["O", 0.1206, 0.2037, 0.8207], ["O", 0.9023, 0.9954, 0.8438], ["N", 0.0389, 0.2338, 0.9113], ["Si", 0.379, 0.8864, 0.788], ["O", 0.3841, 0.7466, 0.794], ["Si", 0.0842, 0.3734, 0.7433], ["O", 0.1764, 0.846, 0.9588], ["O", 0.1497, 0.3412, 0.9608], ["O", 0.7314, 0.7674, 0.9069], ["Si", 0.2083, 0.3229, 0.6874], ["O", 0.3578, 0.3308, 0.6859], ["O", 0.3493, 0.7595, 0.7272], ["O", 0.4848, 0.4554, 0.8639], ["P", 0.2042, 0.6613, 0.7193], ["O", 0.7412, 0.9987, 0.9118], ["O", 0.227, 0.9065, 0.8667], ["Si", 0.6819, 0.935, 0.6969], ["O", 0.2991, 0.7818, 0.9137], ["O", 0.6429, 0.2221, 0.7374], ["N", 0.1707, 0.5927, 0.6885], ["O", 0.1331, 0.971, 0.7339], ["O", 0.1813, 0.3564, 0.7192], ["O", 0.9625, 0.1928, 0.631], ["O", 0.446, 0.9926, 0.9533], ["Si", 0.8005, 0.3218, 0.7274], ["Si", 0.5415, 0.0555, 0.7374], ["O", 0.022, 0.9648, 0.9623], ["Si", 0.1787, 0.258, 0.8927], ["O", 0.1137, 0.7029, 0.8268], ["O", 0.6659, 0.3765, 0.8523], ["O", 0.3091, 0.7119, 0.9656], ["O", 0.5125, 0.9571, 0.638], ["P", 0.5893, 0.5702, 0.7712], ["Si", 0.4006, 0.3159, 0.9425], ["O", 0.0028, 0.8467, 0.6855], ["O", 0.2211, 0.3758, 0.8674], ["O", 0.7382, 0.2915, 0.6351], ["Si", 0.5061, 0.7426, 0.8137], ["O", 0.6365, 0.0176, 0.7177], ["N", 0.1528, 0.1084, 0.8742], ["O", 0.2476, 0.8738, 0.7689], ["O", 0.836, 0.717, 0.6387], ["Si", 0.194, 0.8713, 0.8331], ["O", 0.54, 0.8176, 0.6824], ["Si", 0.7375, 0.721, 0.7192], ["O", 0.0689, 0.5093, 0.638], ["Si", 0.069, 0.0635, 0.8409], ["Si", 0.6883, 0.8535, 0.9288], ["O", 0.3391, 0.2049, 0.6379], ["Si", 0.3742, 0.5131, 0.8635], ["Si", 0.449, 0.3208, 0.6596], ["O", 0.0977, 0.3157, 0.7737], ["O", 0.7877, 0.3904, 0.9039], ["Si", 0.8012, 0.4625, 0.8727], ["O", 0.118, 0.8299, 0.637], ["O", 0.7664, 0.3794, 0.9633], ["O", 0.7594, 0.8739, 0.7163], ["O", 0.3147, 0.0417, 0.9134], ["N", 0.5336, 0.2798, 0.9334], ["O", 0.8987, 0.502, 0.8004], ["O", 0.516, 0.8724, 0.8785], ["Si", 0.2791, 0.0086, 0.7498], ["O", 0.4671, 0.4628, 0.9596], ["O", 0.7308, 0.8501, 0.9613], ["Si", 0.7232, 0.3423, 0.6666], ["O", 0.8204, 0.6175, 0.8775], ["O", 0.1034, 0.7253, 0.7207], ["O", 0.7289, 0.5813, 0.7801], ["O", 0.7412, 0.0991, 0.8596], ["O", 0.3158, 0.3083, 0.9135], ["O", 0.8308, 0.4614, 0.7456], ["Si", 0.4701, 0.2822, 0.7865], ["Si", 0.4242, 0.7551, 0.9019], ["N", 0.8753, 0.1739, 0.959], ["O", 0.3767, 0.602, 0.8911], ["O", 0.5832, 0.1045, 0.904], ["O", 0.2126, 0.422, 0.6603], ["N", 0.5544, 0.4797, 0.6415], ["O", 0.7269, 0.5554, 0.9299], ["O", 0.5174, 0.999, 0.77], ["O", 0.1318, 0.5393, 0.7424], ["O", 0.412, 0.6169, 0.8366], ["O", 0.5498, 0.6461, 0.7917], ["O", 0.8033, 0.3187, 0.6926], ["P", 0.1972, 0.5603, 0.6583], ["O", 0.9831, 0.9781, 0.6403], ["Si", 0.4742, 0.1103, 0.9254], ["Si", 0.0347, 0.8214, 0.7186], ["Si", 0.2742, 0.0582, 0.8805], ["O", 0.3042, 0.1839, 0.9628], ["O", 0.8003, 0.028, 0.6726], ["O", 0.6878, 0.6434, 0.6888], ["Si", 0.3084, 0.8287, 0.9464], ["Si", 0.0396, 0.279, 0.8069], ["O", 0.1089, 0.9536, 0.825], ["Si", 0.6514, 0.0231, 0.8875], ["O", 0.3493, 0.1486, 0.77], ["O", 0.9249, 0.6849, 0.9686], ["O", 0.8732, 0.1684, 0.8103]]}, "definitions": "The barrier for holes is the channel's valence edge less the insulator's, and that for electrons is the insulator's conduction edge less the channel's. By our own rule, the glass's valence edge passes over one filled level for every 20 anions, which in oxides usually puts it 0.2 to 0.7 eV under the highest, and with nitrogen can put it further. Its conduction edge passes over up to as many empty levels that are spread over fewer than ten atoms.", "run_times": ["r²SCAN and HSE06 on the channel's crystal (4 atoms): 11 s on 16 vCPUs (Intel Xeon).", "melt, quench and vibrations of the glass with PET-MAD, 6 runs (118 atoms): 2,451 to 3,202 s each on 4 vCPUs (AMD EPYC).", "r²SCAN relaxation of the glass in the DFT code, 5 runs (118 atoms): 135 to 715 s each on 16 vCPUs (AMD EPYC, Intel Xeon).", "levels of the glass in the DFT code, once with HSE06 and twice with dielectric-dependent PBE0, 5 runs (118 atoms): 357 to 1,189 s each on 16 vCPUs (AMD EPYC, Intel Xeon).", "r²SCAN relaxation of the glass in the DFT code, with no result: 418 s on 16 vCPUs (Intel Xeon).", "melt and quench of the insulator on the channel with PET-MAD, 10 runs (298 atoms): 1,027 to 4,419 s each on 16 vCPUs (AMD EPYC, Intel Xeon).", "r²SCAN relaxation of the stack in the DFT code, 10 runs (388 atoms): 448 to 1,323 s each on 16 vCPUs (AMD EPYC, Intel Xeon)."]}